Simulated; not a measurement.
{"formula": "Tl2NbOF5", "space_group": "I4mm", "property": "effective masses", "method": {"name": "r²SCAN+rVV10 without spin–orbit coupling or phonons, as the bare bands' conductivity masses, averaged over each edge's carriers at 300 K", "program": "The DFT code and BoltzTraP2 26.3.1"}, "notes": ["A carrier's mass is the harmonic mean over directions.", "The distance to the next band is the least at one k-point, among the states within 0.1 eV of the edge.", "A density-of-states mass gives the effective density of states at 300 K, and can lie under the conductivity mass where a band isn't parabolic.", "Spin–orbit coupling on its heavy atoms can change the masses markedly.", "Coordinates of k are in the reciprocal axes of the conventional cell.", "The remaining notes are on the crystal's structure and ground state.", "In a wide-gap oxide of Ti, V, Nb, Ta, Mo or W, the gap in r²SCAN+rVV10 is typically 0 to 15% below the measured edge of absorption, by our tests."], "caution": "Some of these results are doubtful; see the notes after them.", "values": {"electron_mass_mₑ": 11, "electron_masses_by_direction_mₑ": {"in the ab plane": 9.8, "along c": 17}, "electron_density_of_states_mass_mₑ": 8.3, "effective_density_of_conduction_states_at_300_K_per_cm3": 6e+20, "conduction_bottom_at": "zone-boundary point k = (0, 0, 1)", "distance_to_the_next_conduction_band_eV": 0.52, "hole_mass_mₑ": 0.93, "hole_masses_by_direction_mₑ": {"in the ab plane": 0.72, "along c": 2.1}, "hole_density_of_states_mass_mₑ": 1.7, "effective_density_of_valence_states_at_300_K_per_cm3": 5.7e+19, "valence_top_at": "zone-boundary point k = (0.5, 0.5, 0)", "distance_to_the_next_valence_band_eV": 0.23}, "structure": {"cell": {"a": 5.784, "c": 9.51}, "sites": [["Tl", "4b", 0, 0.5, 0], ["Nb", "2a", 0, 0, 0.2509], ["O", "2a", 0, 0, 0.4368], ["F", "2a", 0, 0, 0.0288], ["F", "8c", 0.2356, 0.2356, 0.2246]], "relaxed_in": "r²SCAN+rVV10", "starting_structure": "a calculated one from the Alexandria database"}, "ground_state": {"method": "r²SCAN+rVV10", "program": "dft", "energy_above_hull_meV_per_atom": 42, "magnetic_order": "none"}, "notes_on_the_results": {"on_the_method": {"known_error": "We have no test on bands as narrow as its electrons', whose masses depend strongly on the functional, and whose real carriers often hop as small polarons, while in our tests the holes' masses of nine semiconductors were 13% off HSE06's."}}, "run_times": {"this_property": ["r²SCAN+rVV10 single point with band energies, 2 runs (9 atoms, 75 k-points): 13 s (bands at 28 k-points) and 18 s (bands at 40 k-points) on 4 vCPUs (Intel Xeon).", "r²SCAN+rVV10 single point with band energies, 4 runs (9 atoms, 75 k-points): from 11 s (bands at 141 k-points) to 22 s (bands at 320 k-points) on 16 vCPUs (Intel Xeon), summing to 64 s.", "BoltzTraP2, band interpolation and Boltzmann transport (9 atoms, 3 bands, 336 irreducible k-points): 10 s on 4 vCPUs (AMD EPYC).", "Together these used 20 vCPU-minutes."]}}